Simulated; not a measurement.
{"formula": "Ag3MnO4", "space_group": "C2/m", "property": "relaxed structure and formation energy", "method": {"name": "r²SCAN+U (U = 1.7 eV on Mn)", "program": "dft", "known_error": "On oxides and halides with a U in our tests, it missed measured formation enthalpies by 0.03 eV per atom and volumes by 1% on average. Its competing phases and elements may have used any of our builds. Put on one zero, their energies agreed within 0.13 meV per atom in nine of ten, but about one magnetic run in fifty ended in another state."}, "notes": ["The hull is built from a list of measured and predicted phases of these elements, in the same method. Most of those were relaxed by a learned potential and then loosely by DFT, which in a few left the potential's cell as it was.", "The energies of the metals with a U, and of O₂, F₂ and Cl₂, each have a shift that is fitted to measured formation enthalpies.", "The states at the Fermi level are averaged over about 0.1 eV.", "A label such as Ag1 counts that element's sites, in the structure's order.", "The formation energy is relative to fcc Ag, Mn's fitted energy and O₂'s fitted energy.", "r²SCAN+U can choose the wrong magnetic order, or give one to a crystal that really has none."], "caution": "Some of these results are doubtful; see the notes after them.", "structure": {"cell": {"a": 6.577, "b": 10.604, "c": 2.938, "beta": 101.07}, "sites": [["Ag", "2a", 0, 0, 0], ["Ag", "4f", 0.25, 0.25, 0.5], ["Mn", "2b", 0, 0.5, 0], ["O", "4g", 0, 0.321, 0], ["O", "4i", 0.3057, 0, 0.4096]], "relaxed_in": "r²SCAN+U (U = 1.7 eV on Mn)", "before_relaxation": {"source": "a calculated one from the Open Quantum Materials Database", "space_group": "Cmmm", "cell": {"a": 6.533, "b": 9.529, "c": 3.134}, "sites": [["Ag", "2a", 0, 0, 0], ["Ag", "4f", 0.25, 0.25, 0.5], ["Mn", "2b", 0.5, 0, 0], ["O", "4h", 0.2913, 0, 0.5], ["O", "4i", 0, 0.2968, 0]]}}, "values": {"formation_energy_eV_per_atom": -0.777, "energy_above_hull_meV_per_atom": 65, "band_gap_eV": 0.0, "states_at_fermi_level_per_eV_per_atom": 0.27, "unenhanced_sommerfeld_coefficient_mJ_per_K2_per_mol_of_atoms": 0.63, "density_g_per_cm3": 7.31, "volume_Å3_per_atom": 12.57, "magnetic_order": "ferromagnetic", "kind_of_order_is_decided_in_this_method": true, "net_moment_μB_per_formula_unit": 2.21, "dimensions_of_bonding": 3, "is_polar": false, "nearest_neighbours_Å": {"Mn–O": 1.9, "Ag–O": 2.12}, "neighbours": {"Ag1": "4 O (2 at 2.14 and 2 at 2.90 Å, the nearest two 180° apart) and 2 Ag at 2.94 Å [2 more O at 3.40 Å]", "Ag2": "6 O (2 at 2.12, 2 at 2.52 and 2 at 2.70 Å, the nearest two 180° apart) and 2 Ag at 2.94 Å", "Mn": "6 O (2 at 1.90, 2 at 1.92 and 2 at 1.95 Å) [MnO₆ octahedron, angles 81 to 99°]", "O1": "1 Mn at 1.90 Å and 4 Ag (2 at 2.12 and 2 at 2.52 Å)", "O2": "2 Mn at 1.92 and 1.95 Å and 4 Ag (1 at 2.14, 2 at 2.70 and 1 at 2.90 Å)"}, "shortest_distances_of_other_pairs_Å": {"Mn–Mn": 2.94, "Ag–Mn": 3.29}, "lowest_mixture_of_other_formulas": [{"formula": "Ag4Mn3O8", "space_group": "R32", "share_of_atoms": 0.625, "formation_energy_eV_per_atom": -1.216, "structure_is_from": "the Materials Project"}, {"formula": "AgO", "space_group": "P2_1/c", "share_of_atoms": 0.25, "formation_energy_eV_per_atom": -0.23, "structure_is_from": "the Materials Project"}, {"formula": "Ag2O", "space_group": "Pn-3m", "share_of_atoms": 0.125, "formation_energy_eV_per_atom": -0.197, "structure_is_from": "the Materials Project"}], "energy_above_that_mixture_meV_per_atom": 65}, "notes_on_the_results": {"notes": ["DFT reaches this structure both by itself and after a learned potential has taken the relaxation's first steps. No distortion of lower symmetry was looked for, except any that an order of spins or orbitals brings, so the crystal may be unstable against one.", "The crystal's relaxation began in space group Cmmm with 8 atoms in the primitive cell, and didn't keep that symmetry.", "Through its 4 O, Ag1 shares edges with 2 Ag and 2 Mn, and corners with 8 Ag (Ag–O–Ag 80 to 86°) and 4 Mn. Through its 6 O, Ag2 shares edges with 4 Ag and 4 Mn, and corners with 10 Ag (Ag–O–Ag 80 to 159°). Through its 6 O, Mn shares edges with 10 Ag and 2 Mn, and corners with 4 Ag.", "Another structure of this formula, one built by analogy with a form of Ag₃VO₄, in space group C2/c, lies 63 meV per atom above the crystal.", "Occupations of the d shells' natural orbitals, out of 1 for each spin, with U = 1.7 eV on Mn: Mn, majority 0.99 × 2, 0.98, 0.54, 0.51 and minority 0.31, 0.30, 0.14, 0.11, 0.09.", "The electrons with a U may settle in several states, and this is the lowest that a search found in this cell.", "The crystal comes out as a metal with its U, which suits insulators: a U favours moments, and an order of charges or orbitals that would open a gap can be missed."]}, "run_times": {"relaxation_and_ground_state": ["The learned potential PET-OMat, first guess at the structure, which DFT may not use (8 atoms): 9 s on 4 vCPUs (AMD EPYC).", "r²SCAN+U single point, 57 runs: from 6 s (8 atoms, 180 k-points, light settings) to 50 s (32 atoms, 18 k-points, spin-polarised, light settings) on 4 vCPUs (AMD EPYC), summing to 17 min.", "r²SCAN+U single point, 22 runs (spin-polarised): from 8 s (16 atoms, 96 k-points, light settings) to 75 s (32 atoms, 288 k-points) on 16 vCPUs, summing to 7.8 min.", "r²SCAN+U search for the lowest filling of the orbitals, 4 runs (spin-polarised, light settings): from 8 s to 57 s (both of those: 8 atoms, 45 k-points) on 4 vCPUs (AMD EPYC), summing to 2.0 min.", "r²SCAN+U relaxation, 10 runs (spin-polarised): from 12 s (8 atoms, 396 k-points, 6 steps) to 2.2 min (32 atoms, 288 k-points, 3 steps) on 16 vCPUs (AMD EPYC), summing to 9.2 min.", "r²SCAN+U relaxation, 2 runs (8 atoms, spin-polarised): 19 s (144 k-points, 8 steps) and 22 s (150 k-points, 4 steps) on 4 vCPUs (AMD EPYC).", "r²SCAN+U single point with band energies (8 atoms, 936 k-points, bands at 631 k-points, spin-polarised): 29 s on 16 vCPUs (AMD EPYC).", "Together these used 6.0 vCPU-hours."]}}